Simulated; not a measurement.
{"material": "amorphous Sc₀.₈Ti₀.₂O₁.₆ on InP", "family": "amorphous insulators on silicon, germanium and other cubic channels", "design": {"channel": "InP", "host": "Sc", "guest": "Ti", "share": 0.2, "nitrogen": 0}, "what": "one periodic stack of amorphous Sc₀.₈Ti₀.₂O₁.₆ and InP(001), with two interfaces", "formula": "In48Sc44Ti11O100P40", "method": "A stack is periodic, with two abrupt interfaces on InP(001), and has no native oxide, interlayer, hydrogen or fixed charge. Both of the channel's faces end in In. The insulator has just enough extra anions to take the electrons of the faces' cut bonds. The insulator was melted and quenched between the faces by the learned potential PET-MAD, with every mass set to 25 u, under restraints that keep the channel whole, its back bonds free of anions, the anions apart and the film unpolarised. Then r²SCAN relaxed it for up to about eight steps at one k-point, with the channel's inner planes held, and lined up the two sides by the potentials at their atoms. The insulator's edges are medians over 6 cells of the glass alone, which PET-MAD quenched and r²SCAN relaxed. They are from PBE0 with 1/ε∞ of exact exchange, in one snapshot of PET-MAD's zero-point and 300 K vibrations. The channel's edges are HSE06's at r²SCAN's lattice, with the valence edge raised as spin–orbit coupling raises r²SCAN's. The code is our DFT code, but for the channel's lattice and spin–orbit shift and the glass's ε∞, which are VASP's.", "check_against_measurements": {"summary": "This method failed its check, against internal photoemission from one group on 12 channels and photoemission from seven groups on silicon. Between channels, a change in the insulator's conduction edge over the channel's valence edge was 0.68 eV off (root mean square), where 0.5 was allowed and predicting no change gives 0.70. A change of insulator was 0.69 eV off for electrons, against 0.64, and 0.87 for holes, against 0.92. Without silica, both were about twice as far off as predicting no change. Against internal photoemission, the conduction edges of insulators other than silica lay 0.5 eV too low on silicon, on average, and 0.5 eV too high on germanium. Barriers for holes were 0.7 eV too high on average, and Al₂O₃'s and HfO₂'s on silicon 0.9 to 2.3 eV too high. Nine of the alloy channels weren't compared, SiGe among them. The channel's gap, which the barrier for electrons subtracts, is unchecked, as are the density, the permittivity and the bonds.", "properties": {}}, "caveats": ["The potential feels no long-range field, and it sets where the ions near the interface end up, and so the interface's dipole. Melting eight pairs again in r²SCAN moved their mean barriers by up to 0.7 eV, and the standard errors leave that out.", "A stack has a gap if r²SCAN gives it over 0.3 eV at its one k-point. The others are averaged in, and the mean is unsound if they are the majority.", "By our own rule, a cell is partly crystallised if its cations' strongest Bragg peak is over half a perfect crystal's. Glassy ones have 0.15 to 0.4 of it, and some lie between.", "The hybrid's gaps of these glasses can miss those of real films by about 2 eV either way. Silica's is 9.9 eV against a measured 8.9 (Afanas'ev and Stesmans, 2000)."], "this_stack": {"electron_barrier_ev": 2.174, "hole_barrier_ev": 2.037, "r2scan_gap_at_one_k_point_ev": 1.804}, "mean_of_all_stacks": {"electron_barrier_ev": 2.219, "hole_barrier_ev": 1.988, "percent_with_a_gap": 100.0}, "partly_crystallised": false, "strongest_bragg_peak_of_the_cations": 0.203, "mean_atom_of_the_channel_faces": {"bonds_to_insulator_anions": 2.25, "bonds_to_insulator_cations": 0.312, "bonds_along_the_face": 0.0, "share_with_under_four_bonds": 0.0}, "largest_force_left_ev_angstrom": 0.106, "quench_ps": 13.8, "structure_from_learned_potential": {"lattice_angstrom": [[11.81, 0.0, 0.0], [0.0, 11.81, 0.0], [0.0, 0.0, 31.787]], "sites_fractional": [["In", 0.0328, 0.9946, 0.4679], ["In", 0.2354, 0.2507, 0.4686], ["In", 0.9977, 0.4879, 0.4681], ["In", 0.2501, 0.7428, 0.4707], ["In", 0.5198, 0.0232, 0.4616], ["In", 0.7574, 0.2508, 0.4683], ["In", 0.5264, 0.4947, 0.4668], ["In", 0.7209, 0.7445, 0.4715], ["P", 0.1207, 0.373, 0.4178], ["P", 0.3737, 0.1357, 0.4202], ["P", 0.139, 0.867, 0.4172], ["P", 0.3802, 0.618, 0.4251], ["P", 0.6326, 0.3677, 0.418], ["P", 0.8866, 0.1165, 0.4243], ["P", 0.6227, 0.8749, 0.418], ["P", 0.8716, 0.6323, 0.4261], ["In", 0.9965, 0.2457, 0.3727], ["In", 0.2551, 0.004, 0.3721], ["In", 0.9972, 0.7488, 0.374], ["In", 0.2504, 0.4997, 0.3736], ["In", 0.4996, 0.2517, 0.3713], ["In", 0.7557, 0.0005, 0.3738], ["In", 0.4966, 0.7477, 0.3728], ["In", 0.7554, 0.5058, 0.3739], ["P", 0.125, 0.125, 0.3251], ["P", 0.375, 0.375, 0.3251], ["P", 0.125, 0.625, 0.3251], ["P", 0.375, 0.875, 0.3251], ["P", 0.625, 0.125, 0.3251], ["P", 0.875, 0.375, 0.3251], ["P", 0.625, 0.625, 0.3251], ["P", 0.875, 0.875, 0.3251], ["In", 0.0, 0.0, 0.2786], ["In", 0.25, 0.25, 0.2786], ["In", 0.0, 0.5, 0.2786], ["In", 0.25, 0.75, 0.2786], ["In", 0.5, 0.0, 0.2786], ["In", 0.75, 0.25, 0.2786], ["In", 0.5, 0.5, 0.2786], ["In", 0.75, 0.75, 0.2786], ["P", 0.125, 0.375, 0.2322], ["P", 0.375, 0.125, 0.2322], ["P", 0.125, 0.875, 0.2322], ["P", 0.375, 0.625, 0.2322], ["P", 0.625, 0.375, 0.2322], ["P", 0.875, 0.125, 0.2322], ["P", 0.625, 0.875, 0.2322], ["P", 0.875, 0.625, 0.2322], ["In", 0.0, 0.25, 0.1858], ["In", 0.25, 0.0, 0.1858], ["In", 0.0, 0.75, 0.1858], ["In", 0.25, 0.5, 0.1858], ["In", 0.5, 0.25, 0.1858], ["In", 0.75, 0.0, 0.1858], ["In", 0.5, 0.75, 0.1858], ["In", 0.75, 0.5, 0.1858], ["P", 0.125, 0.125, 0.1393], ["P", 0.375, 0.375, 0.1393], ["P", 0.125, 0.625, 0.1393], ["P", 0.375, 0.875, 0.1393], ["P", 0.625, 0.125, 0.1393], ["P", 0.875, 0.375, 0.1393], ["P", 0.625, 0.625, 0.1393], ["P", 0.875, 0.875, 0.1393], ["In", 0.9971, 0.004, 0.093], ["In", 0.244, 0.2583, 0.092], ["In", 0.0038, 0.4992, 0.09], ["In", 0.2535, 0.7462, 0.0921], ["In", 0.5007, 0.0025, 0.0927], ["In", 0.751, 0.251, 0.0915], ["In", 0.5031, 0.4983, 0.0909], ["In", 0.7562, 0.7493, 0.0912], ["P", 0.1325, 0.3841, 0.0411], ["P", 0.3837, 0.1391, 0.0473], ["P", 0.1394, 0.8915, 0.0486], ["P", 0.3787, 0.6247, 0.0429], ["P", 0.641, 0.3831, 0.0421], ["P", 0.8731, 0.1245, 0.0428], ["P", 0.6383, 0.8899, 0.0462], ["P", 0.8942, 0.6382, 0.0419], ["In", 0.0057, 0.2438, 0.9981], ["In", 0.2453, 0.0323, 0.0016], ["In", 0.0246, 0.7831, 0.9963], ["In", 0.2974, 0.4847, 0.9859], ["In", 0.5048, 0.2608, 0.9991], ["In", 0.7754, 0.9859, 0.9903], ["In", 0.5212, 0.7563, 0.0048], ["In", 0.7509, 0.534, 0.9954], ["Sc", 0.6717, 0.1246, 0.5529], ["Sc", 0.0847, 0.8858, 0.648], ["Sc", 0.7653, 0.653, 0.7322], ["O", 0.8821, 0.6965, 0.889], ["Ti", 0.2914, 0.2587, 0.7484], ["Ti", 0.4539, 0.7184, 0.7406], ["O", 0.1243, 0.0915, 0.8731], ["O", 0.3941, 0.4349, 0.8667], ["O", 0.5564, 0.2406, 0.5857], ["O", 0.702, 0.8474, 0.5246], ["O", 0.5243, 0.4334, 0.5331], ["Sc", 0.3013, 0.8332, 0.9224], ["Sc", 0.1956, 0.7086, 0.8052], ["O", 0.2164, 0.8097, 0.861], ["Sc", 0.16, 0.2464, 0.9212], ["Sc", 0.2401, 0.5192, 0.8906], ["O", 0.4463, 0.8562, 0.6129], ["O", 0.1536, 0.6749, 0.746], ["O", 0.9235, 0.6005, 0.7392], ["O", 0.8715, 0.0411, 0.6801], ["Sc", 0.2152, 0.519, 0.7337], ["O", 0.0957, 0.6013, 0.904], ["O", 0.594, 0.7145, 0.7632], ["Sc", 0.5144, 0.338, 0.9025], ["O", 0.9899, 0.2792, 0.931], ["Sc", 0.0631, 0.7653, 0.8875], ["O", 0.5538, 0.5116, 0.8063], ["O", 0.9739, 0.9148, 0.6027], ["O", 0.6203, 0.6363, 0.9731], ["O", 0.215, 0.1336, 0.7187], ["O", 0.0633, 0.9033, 0.7098], ["O", 0.8815, 0.8522, 0.9697], ["O", 0.4464, 0.9859, 0.7931], ["Ti", 0.4733, 0.89, 0.6676], ["O", 0.7487, 0.2761, 0.5418], ["Sc", 0.9181, 0.0705, 0.6196], ["Ti", 0.9946, 0.3155, 0.6535], ["Sc", 0.7598, 0.9496, 0.7122], ["O", 0.1396, 0.1476, 0.9734], ["Sc", 0.0222, 0.0722, 0.713], ["O", 0.6743, 0.9306, 0.9357], ["O", 0.642, 0.1218, 0.4905], ["O", 0.3467, 0.2411, 0.6199], ["Sc", 0.8517, 0.8729, 0.5579], ["O", 0.1707, 0.092, 0.4954], ["Sc", 0.5478, 0.8571, 0.5563], ["Sc", 0.6499, 0.3816, 0.5769], ["Sc", 0.9478, 0.0972, 0.8885], ["O", 0.8386, 0.8066, 0.7216], ["Sc", 0.0599, 0.7465, 0.5367], ["O", 0.3717, 0.156, 0.5382], ["O", 0.6043, 0.4817, 0.9079], ["O", 0.6124, 0.9344, 0.6798], ["Ti", 0.1472, 0.6386, 0.6325], ["O", 0.9413, 0.4687, 0.86], ["O", 0.9695, 0.2489, 0.7034], ["O", 0.8065, 0.7197, 0.8028], ["O", 0.9432, 0.9139, 0.8735], ["O", 0.7508, 0.532, 0.8365], ["Sc", 0.8976, 0.5836, 0.618], ["O", 0.2848, 0.9989, 0.5839], ["Sc", 0.6422, 0.6673, 0.8241], ["Sc", 0.8183, 0.851, 0.9107], ["O", 0.3956, 0.8595, 0.7193], ["Sc", 0.3071, 0.291, 0.8457], ["O", 0.4228, 0.7237, 0.5465], ["Sc", 0.6919, 0.1209, 0.903], ["Ti", 0.8957, 0.6269, 0.839], ["O", 0.2234, 0.5485, 0.67], ["O", 0.4633, 0.2189, 0.8493], ["O", 0.1485, 0.299, 0.6473], ["O", 0.2194, 0.7905, 0.6367], ["Sc", 0.9011, 0.3573, 0.5515], ["O", 0.0626, 0.5272, 0.6049], ["O", 0.8055, 0.0376, 0.5744], ["O", 0.4645, 0.7913, 0.9432], ["Sc", 0.3002, 0.8082, 0.5805], ["O", 0.2114, 0.8522, 0.5234], ["Sc", 0.7002, 0.4041, 0.7903], ["O", 0.4148, 0.173, 0.7545], ["O", 0.8073, 0.467, 0.5843], ["O", 0.4361, 0.3887, 0.9623], ["O", 0.8692, 0.3759, 0.4869], ["Ti", 0.6146, 0.6454, 0.6413], ["Sc", 0.3458, 0.0183, 0.738], ["Sc", 0.8367, 0.1669, 0.7973], ["O", 0.7592, 0.0073, 0.7722], ["O", 0.1904, 0.6704, 0.5738], ["O", 0.8361, 0.0841, 0.9363], ["O", 0.2239, 0.9863, 0.795], ["O", 0.6892, 0.287, 0.8866], ["O", 0.0209, 0.706, 0.6576], ["Sc", 0.0313, 0.3629, 0.8184], ["O", 0.5709, 0.5159, 0.6129], ["Sc", 0.2837, 0.395, 0.6443], ["Sc", 0.4222, 0.0901, 0.9053], ["O", 0.136, 0.8091, 0.9445], ["Ti", 0.3399, 0.9057, 0.8225], ["Sc", 0.3928, 0.3259, 0.5568], ["O", 0.6713, 0.2325, 0.7914], ["Sc", 0.9171, 0.4323, 0.7323], ["O", 0.0314, 0.6964, 0.8257], ["O", 0.9795, 0.2055, 0.8363], ["O", 0.3797, 0.5837, 0.7523], ["Sc", 0.1813, 0.5019, 0.547], ["Sc", 0.5069, 0.6156, 0.9232], ["O", 0.9312, 0.45, 0.6668], ["Sc", 0.2351, 0.1413, 0.6537], ["O", 0.3366, 0.6025, 0.933], ["O", 0.302, 0.3645, 0.7082], ["O", 0.0484, 0.4195, 0.5286], ["O", 0.9643, 0.8781, 0.5106], ["O", 0.3302, 0.9886, 0.9478], ["O", 0.6223, 0.722, 0.5919], ["O", 0.8044, 0.0778, 0.8513], ["O", 0.2851, 0.3736, 0.5111], ["O", 0.3199, 0.2223, 0.9057], ["O", 0.0873, 0.065, 0.6493], ["Sc", 0.5635, 0.8709, 0.892], ["Sc", 0.0063, 0.7412, 0.7218], ["O", 0.194, 0.2221, 0.799], ["O", 0.7075, 0.8424, 0.8578], ["Sc", 0.0089, 0.4587, 0.9194], ["O", 0.3971, 0.9248, 0.8766], ["O", 0.7393, 0.4803, 0.739], ["O", 0.9928, 0.0643, 0.7774], ["O", 0.3436, 0.3748, 0.7883], ["O", 0.7547, 0.6338, 0.6624], ["O", 0.3612, 0.7755, 0.7934], ["O", 0.1568, 0.3658, 0.866], ["O", 0.424, 0.9425, 0.5095], ["O", 0.5135, 0.71, 0.6817], ["O", 0.0857, 0.429, 0.7612], ["O", 0.8706, 0.3436, 0.7865], ["O", 0.9192, 0.7071, 0.5693], ["O", 0.1212, 0.6256, 0.4961], ["O", 0.5649, 0.013, 0.5772], ["O", 0.5725, 0.0411, 0.8692], ["Sc", 0.5478, 0.1258, 0.8096], ["Sc", 0.4386, 0.1009, 0.6007], ["Sc", 0.8184, 0.9086, 0.8188], ["O", 0.2654, 0.574, 0.8284], ["Ti", 0.4025, 0.5033, 0.809], ["Ti", 0.1116, 0.0977, 0.8155], ["O", 0.6143, 0.6225, 0.4987], ["O", 0.9343, 0.2455, 0.6059], ["O", 0.3854, 0.0348, 0.6672], ["O", 0.5431, 0.1787, 0.94], ["Sc", 0.5323, 0.604, 0.5553], ["O", 0.3116, 0.4561, 0.587], ["Sc", 0.7592, 0.4374, 0.8915], ["O", 0.1781, 0.4157, 0.9434], ["O", 0.5359, 0.7032, 0.8705], ["O", 0.8491, 0.4785, 0.9444], ["Ti", 0.2938, 0.0238, 0.5276]]}, "structure_after_r2scan": {"lattice_angstrom": [[11.81, 0.0, 0.0], [0.0, 11.81, 0.0], [0.0, 0.0, 31.787]], "sites_fractional": [["In", 0.0214, 0.9818, 0.4672], ["In", 0.2247, 0.2405, 0.4691], ["In", 0.9869, 0.4774, 0.4678], ["In", 0.2413, 0.7314, 0.4725], ["In", 0.5078, 0.0132, 0.4607], ["In", 0.7443, 0.2437, 0.4685], ["In", 0.5176, 0.4849, 0.4661], ["In", 0.7101, 0.7357, 0.4713], ["P", 0.1157, 0.3676, 0.4178], ["P", 0.3664, 0.1318, 0.4199], ["P", 0.1357, 0.8595, 0.4176], ["P", 0.3739, 0.6126, 0.4253], ["P", 0.627, 0.3629, 0.4168], ["P", 0.8802, 0.1121, 0.425], ["P", 0.6181, 0.87, 0.4176], ["P", 0.8658, 0.628, 0.4263], ["In", 0.9922, 0.2409, 0.373], ["In", 0.2496, 0.9988, 0.3724], ["In", 0.9934, 0.7448, 0.3742], ["In", 0.2462, 0.4956, 0.3739], ["In", 0.4943, 0.2466, 0.3712], ["In", 0.7517, 0.9972, 0.374], ["In", 0.4922, 0.7433, 0.373], ["In", 0.752, 0.5023, 0.3741], ["P", 0.125, 0.125, 0.3251], ["P", 0.375, 0.375, 0.3251], ["P", 0.125, 0.625, 0.3251], ["P", 0.375, 0.875, 0.3251], ["P", 0.625, 0.125, 0.3251], ["P", 0.875, 0.375, 0.3251], ["P", 0.625, 0.625, 0.3251], ["P", 0.875, 0.875, 0.3251], ["In", 0.0, 0.0, 0.2786], ["In", 0.25, 0.25, 0.2786], ["In", 0.0, 0.5, 0.2786], ["In", 0.25, 0.75, 0.2786], ["In", 0.5, 0.0, 0.2786], ["In", 0.75, 0.25, 0.2786], ["In", 0.5, 0.5, 0.2786], ["In", 0.75, 0.75, 0.2786], ["P", 0.125, 0.375, 0.2322], ["P", 0.375, 0.125, 0.2322], ["P", 0.125, 0.875, 0.2322], ["P", 0.375, 0.625, 0.2322], ["P", 0.625, 0.375, 0.2322], ["P", 0.875, 0.125, 0.2322], ["P", 0.625, 0.875, 0.2322], ["P", 0.875, 0.625, 0.2322], ["In", 0.0, 0.25, 0.1858], ["In", 0.25, 0.0, 0.1858], ["In", 0.0, 0.75, 0.1858], ["In", 0.25, 0.5, 0.1858], ["In", 0.5, 0.25, 0.1858], ["In", 0.75, 0.0, 0.1858], ["In", 0.5, 0.75, 0.1858], ["In", 0.75, 0.5, 0.1858], ["P", 0.125, 0.125, 0.1393], ["P", 0.375, 0.375, 0.1393], ["P", 0.125, 0.625, 0.1393], ["P", 0.375, 0.875, 0.1393], ["P", 0.625, 0.125, 0.1393], ["P", 0.875, 0.375, 0.1393], ["P", 0.625, 0.625, 0.1393], ["P", 0.875, 0.875, 0.1393], ["In", 0.9951, 0.0046, 0.0929], ["In", 0.2435, 0.258, 0.0922], ["In", 0.0006, 0.5016, 0.0906], ["In", 0.2531, 0.7466, 0.0912], ["In", 0.5006, 0.0021, 0.0928], ["In", 0.7472, 0.2529, 0.0903], ["In", 0.5007, 0.4994, 0.0901], ["In", 0.7549, 0.7499, 0.0906], ["P", 0.1312, 0.3874, 0.0432], ["P", 0.379, 0.1339, 0.0478], ["P", 0.1291, 0.8843, 0.0476], ["P", 0.383, 0.6299, 0.0404], ["P", 0.6307, 0.3826, 0.0388], ["P", 0.8645, 0.118, 0.0429], ["P", 0.6375, 0.8917, 0.045], ["P", 0.8858, 0.6331, 0.0403], ["In", 0.998, 0.2458, 0.0044], ["In", 0.2375, 0.0262, 0.0031], ["In", 0.0093, 0.779, 0.9947], ["In", 0.2835, 0.4952, 0.9868], ["In", 0.4864, 0.2604, 0.9971], ["In", 0.7655, 0.9822, 0.9858], ["In", 0.5264, 0.763, 0.9996], ["In", 0.7387, 0.5344, 0.9922], ["Sc", 0.6535, 0.1143, 0.552], ["Sc", 0.0581, 0.8672, 0.6478], ["Sc", 0.7373, 0.6308, 0.733], ["O", 0.8375, 0.6554, 0.8852], ["Ti", 0.2568, 0.2409, 0.7505], ["Ti", 0.4272, 0.6995, 0.7393], ["O", 0.0678, 0.9947, 0.8611], ["O", 0.3625, 0.426, 0.8676], ["O", 0.5375, 0.231, 0.5842], ["O", 0.6826, 0.8386, 0.524], ["O", 0.5092, 0.4233, 0.5316], ["Sc", 0.2795, 0.8157, 0.9217], ["Sc", 0.1648, 0.6948, 0.8031], ["O", 0.1961, 0.7891, 0.8592], ["Sc", 0.1526, 0.2683, 0.9325], ["Sc", 0.2152, 0.5242, 0.889], ["O", 0.4263, 0.8407, 0.6128], ["O", 0.125, 0.6543, 0.7444], ["O", 0.8961, 0.5804, 0.7429], ["O", 0.8483, 0.0229, 0.6781], ["Sc", 0.1891, 0.4993, 0.7344], ["O", 0.0656, 0.6023, 0.8987], ["O", 0.5652, 0.6909, 0.7633], ["Sc", 0.4937, 0.3324, 0.8994], ["O", 0.9866, 0.289, 0.9397], ["Sc", 0.0371, 0.7685, 0.8839], ["O", 0.5261, 0.485, 0.806], ["O", 0.9534, 0.9013, 0.601], ["O", 0.6329, 0.656, 0.9624], ["O", 0.1876, 0.1159, 0.7186], ["O", 0.0328, 0.8846, 0.7093], ["O", 0.862, 0.8395, 0.9676], ["O", 0.4225, 0.9675, 0.7934], ["Ti", 0.4499, 0.8776, 0.6676], ["O", 0.7326, 0.2662, 0.5406], ["Sc", 0.8988, 0.058, 0.6181], ["Ti", 0.9736, 0.3051, 0.6523], ["Sc", 0.739, 0.9293, 0.7115], ["O", 0.141, 0.1579, 0.981], ["Sc", 0.9978, 0.0562, 0.7107], ["O", 0.6543, 0.9197, 0.9333], ["O", 0.6276, 0.1141, 0.4895], ["O", 0.3282, 0.2276, 0.6205], ["Sc", 0.834, 0.8619, 0.5561], ["O", 0.1582, 0.0812, 0.4942], ["Sc", 0.529, 0.8467, 0.5557], ["Sc", 0.6327, 0.3709, 0.5758], ["Sc", 0.9167, 0.0535, 0.8861], ["O", 0.8102, 0.7817, 0.7185], ["Sc", 0.0425, 0.7332, 0.536], ["O", 0.354, 0.1451, 0.5377], ["O", 0.5817, 0.477, 0.9077], ["O", 0.5896, 0.9181, 0.6803], ["Ti", 0.126, 0.6225, 0.6322], ["O", 0.9171, 0.4505, 0.8568], ["O", 0.9456, 0.2331, 0.7005], ["O", 0.7729, 0.7013, 0.8008], ["O", 0.8868, 0.8753, 0.8779], ["O", 0.7253, 0.5092, 0.8317], ["Sc", 0.8768, 0.5724, 0.6181], ["O", 0.2712, 0.9854, 0.5829], ["Sc", 0.6128, 0.6456, 0.8242], ["Sc", 0.771, 0.7952, 0.9155], ["O", 0.3714, 0.8441, 0.7181], ["Sc", 0.2693, 0.28, 0.8469], ["O", 0.4038, 0.7121, 0.5442], ["Sc", 0.6662, 0.1129, 0.9014], ["Ti", 0.8712, 0.6058, 0.8344], ["O", 0.2006, 0.5316, 0.6699], ["O", 0.4303, 0.2135, 0.8524], ["O", 0.1273, 0.2832, 0.6457], ["O", 0.1948, 0.7765, 0.6361], ["Sc", 0.8847, 0.3479, 0.551], ["O", 0.0408, 0.5129, 0.604], ["O", 0.7889, 0.0271, 0.572], ["O", 0.4509, 0.7855, 0.9411], ["Sc", 0.2811, 0.795, 0.5807], ["O", 0.1949, 0.8415, 0.5238], ["Sc", 0.6749, 0.3795, 0.7897], ["O", 0.3825, 0.1574, 0.7578], ["O", 0.7891, 0.4558, 0.584], ["O", 0.3994, 0.3757, 0.9594], ["O", 0.8517, 0.3738, 0.4867], ["Ti", 0.5919, 0.6316, 0.6404], ["Sc", 0.3194, 0.0009, 0.7393], ["Sc", 0.807, 0.1396, 0.7972], ["O", 0.7422, 0.9804, 0.7722], ["O", 0.1719, 0.6555, 0.5737], ["O", 0.8122, 0.0897, 0.9354], ["O", 0.2021, 0.9669, 0.7903], ["O", 0.6633, 0.2802, 0.8833], ["O", 0.9967, 0.6884, 0.6569], ["Sc", 0.006, 0.3352, 0.8191], ["O", 0.5499, 0.5039, 0.6109], ["Sc", 0.2634, 0.3794, 0.6451], ["Sc", 0.389, 0.0786, 0.9047], ["O", 0.1129, 0.8039, 0.9417], ["Ti", 0.312, 0.8863, 0.8214], ["Sc", 0.377, 0.3151, 0.5574], ["O", 0.6429, 0.2064, 0.7915], ["Sc", 0.8925, 0.4112, 0.7327], ["O", 0.9973, 0.6998, 0.8226], ["O", 0.9611, 0.1752, 0.8402], ["O", 0.3546, 0.5644, 0.751], ["Sc", 0.1654, 0.4884, 0.5468], ["Sc", 0.4846, 0.6141, 0.9207], ["O", 0.9127, 0.4396, 0.6679], ["Sc", 0.2133, 0.1271, 0.654], ["O", 0.3124, 0.6143, 0.9309], ["O", 0.2709, 0.3435, 0.7091], ["O", 0.0346, 0.4033, 0.5277], ["O", 0.9479, 0.8646, 0.5087], ["O", 0.3129, 0.9731, 0.949], ["O", 0.6029, 0.7101, 0.5911], ["O", 0.7745, 0.0533, 0.8511], ["O", 0.2712, 0.3642, 0.5113], ["O", 0.2535, 0.1751, 0.8968], ["O", 0.0669, 0.0472, 0.6483], ["Sc", 0.5343, 0.8649, 0.8896], ["Sc", 0.9771, 0.7212, 0.7214], ["O", 0.1623, 0.2059, 0.802], ["O", 0.6699, 0.8094, 0.8585], ["Sc", 0.9877, 0.4558, 0.9164], ["O", 0.3663, 0.9146, 0.8759], ["O", 0.7162, 0.4556, 0.7383], ["O", 0.9642, 0.0514, 0.774], ["O", 0.3101, 0.3606, 0.7888], ["O", 0.7307, 0.6146, 0.6617], ["O", 0.332, 0.7581, 0.791], ["O", 0.1278, 0.3632, 0.8702], ["O", 0.4094, 0.932, 0.5079], ["O", 0.4897, 0.6912, 0.6812], ["O", 0.0597, 0.4068, 0.762], ["O", 0.847, 0.3137, 0.7862], ["O", 0.9007, 0.6946, 0.5677], ["O", 0.1089, 0.6137, 0.4956], ["O", 0.5464, 0.0024, 0.5769], ["O", 0.5427, 0.0326, 0.8686], ["Sc", 0.5083, 0.1168, 0.8101], ["Sc", 0.4191, 0.0894, 0.6006], ["Sc", 0.7835, 0.8778, 0.8215], ["O", 0.2337, 0.5585, 0.8248], ["Ti", 0.3745, 0.4869, 0.8087], ["Ti", 0.0777, 0.069, 0.813], ["O", 0.604, 0.6133, 0.4979], ["O", 0.9131, 0.2343, 0.6051], ["O", 0.3636, 0.0214, 0.6665], ["O", 0.5131, 0.1761, 0.9375], ["Sc", 0.5174, 0.5946, 0.5534], ["O", 0.2926, 0.4416, 0.5879], ["Sc", 0.7369, 0.4314, 0.8897], ["O", 0.1611, 0.4376, 0.9447], ["O", 0.4935, 0.6884, 0.8664], ["O", 0.8283, 0.4686, 0.9421], ["Ti", 0.2789, 0.0111, 0.5266]]}, "definitions": "The barrier for holes is the channel's valence edge less the insulator's, and that for electrons is the insulator's conduction edge less the channel's. By our own rule, the glass's valence edge passes over one filled level for every 20 anions, which in oxides usually puts it 0.2 to 0.7 eV under the highest, and with nitrogen can put it further. Its conduction edge passes over up to as many empty levels that are spread over fewer than ten atoms.", "run_times": ["r²SCAN and HSE06 on the channel's crystal in our DFT code (8 atoms): 28 s on 16 vCPUs (AMD EPYC).", "melt, quench and vibrations of the glass with PET-MAD, 6 runs (104 atoms): 1,713 to 5,032 s each on 4 vCPUs (AMD EPYC).", "r²SCAN relaxation of the glass in our DFT code, 6 runs (104 atoms): 136 to 363 s each on 16 vCPUs (AMD EPYC).", "levels of the glass in our DFT code, once with HSE06 and twice with dielectric-dependent PBE0, 6 runs (104 atoms): 237 to 515 s each on 16 vCPUs (AMD EPYC, Intel Xeon).", "melt and quench of the insulator on the channel with PET-MAD, 10 runs (243 atoms): 676 to 1,397 s each on 16 vCPUs (AMD EPYC, Intel Xeon).", "r²SCAN relaxation of the stack in our DFT code, 10 runs (243 atoms): 240 to 429 s each on 16 vCPUs (AMD EPYC, Intel Xeon)."]}